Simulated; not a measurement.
{"fragment": "SiH3Cl", "formula": "SiH3Cl", "face": "Mo(111)", "about": "Part of a network of reactions for the thermal atomic layer deposition of Mo on itself. The slab was cut from the crystal at rev-vdW-DF2's lattice (a = 3.149 Å), and is 9.7 Å thick, with its lowest 50% of atoms held. In rev-vdW-DF2 its surface energy is 8% above that of the lowest face that was tried, (110). In rev-vdW-DF2's tests of this slab with Cl, CO and an adatom, a finer k-mesh than the energies' moved an energy of adsorption by up to 0.03 eV (1.5%), a wider cell (where the site was the same) by 0.010 eV (0.6%), and more held layers by 0.06 eV (3.7%), where the percentages are of those energies' mean size.", "method": "Plane-wave PAW DFT. rev-vdW-DF2 made the structures and vibrations, from starts that learned potentials proposed, and r²SCAN+rVV10, optB88-vdW and RPBE are single points on those structures. optB88-vdW is close kin to rev-vdW-DF2, so their agreement shows little, and RPBE has no dispersion, so it binds large fragments too weakly. A star marks what is adsorbed. Each fragment is alone in its cell on a clean face, where a film that grows is crowded and rough. Energies are electronic, with no zero-point energy unless they say so. The slab is Mo84, with its lowest 42 atoms held, in a cell of 1.20 nm² by 27.5 Å, with a dipole correction. Its k-mesh is 2×2 shifted for structures and 3×3 shifted for energies, which are extrapolated from a Gaussian smearing of 0.2 eV. Each energy had a search for lower electronic states. rev-vdW-DF2's also tested for a magnet, and the other methods have spin only where it found one. Free molecules and solids were relaxed in rev-vdW-DF2 too, in cells and meshes of their own, and each method has one cutoff for them and the slab. Atoms count as bonded within 1.22 times the sum of their covalent radii plus 0.1 Å, and hollows of different stacking aren't told apart. Wavenumbers are with the slab held still, so by the reduced mass the stretch of a bond to one of its atoms is too low, by up to about half where that atom is much the lighter.", "search": "The learned potential PET-MAD relaxed 40 starts, which were made by bringing the free molecule down onto the face, and as that could put its centre on the slab, 24 more that were docked. It then tried 16 changes to the lowest. Another learned potential relaxed 96 more starts. DFT relaxed 2 of the proposed structures.", "known_errors": ["Against 9 binding energies of H, O and small molecules on Ru, Rh and Ir, derived from measurements, the mean absolute error was 0.33 eV (29% of the mean size) in rev-vdW-DF2, 0.49 (43%) in r²SCAN+rVV10, 0.33 (29%) in optB88-vdW and 0.29 (25%) in RPBE. In rev-vdW-DF2, all of them were too strong. RPBE's error is mostly that of NH₃ and two alkanes, which it binds too weakly or not at all. In rev-vdW-DF2, 7 differences between them of over 0.2 eV (0.61 on average) were 25% off, and 100% had the right sign. So rev-vdW-DF2 missed our pass mark (0.2 eV and 25%, with differences under 50% off and 85% right in sign). Trends between faces are barely tested. No measured case had a halogen, a precursor or a large ligand, or was on Mo or a compound.", "A random 75 early fragments were searched again, about three times as hard and from another seed. In rev-vdW-DF2 that found a state over 0.1 eV lower (3% of a mean formation energy) in 6 of them, by at most 0.8 eV. The larger ones among them had had about 50 to 65 starts on PET-MAD, where later ones have 112."], "first_starts_that_became_something_else_on_PET-MAD": {"SiH2Cl* + H*": 15, "SiH* + Cl* + 2 H*": 14, "SiH2* + Cl* + H*": 4, "SiH3* + Cl*": 2}, "adsorption_energy_eV": {"reaction": "SiH3Cl(g) → SiH3Cl*", "rev-vdW-DF2": -1.93, "r²SCAN+rVV10": -2.17, "optB88-vdW": -1.86, "RPBE": -1.15, "range": "1.02 eV, 57% of their mean size (0.31 eV without RPBE)", "signs": "agree"}, "formation_energy_eV": {"reaction": "SiH4(g) + HCl(g) → SiH3Cl* + H2(g)", "rev-vdW-DF2": -2.68, "r²SCAN+rVV10": -2.96, "optB88-vdW": -2.64, "RPBE": -1.84, "range": "1.12 eV, 44% of their mean size (0.32 eV without RPBE)", "signs": "agree"}, "desorption": {"about": "Whole, by detailed balance with an ideal gas, assuming that every collision sticks with no barrier, on 15 sites a nm². It may react sooner. The adsorbate's atoms vibrate harmonically on a rigid slab, with imaginary modes and those under 50 cm⁻¹ raised to that, which understates the entropy of what is loosely bound.", "°C": [200, 300, 400], "rev-vdW-DF2_zero_point_change_on_adsorbing_eV": -0.07, "free_energy_of_adsorption_at_10_Pa_eV": {"rev-vdW-DF2": [-0.79, -0.55, -0.31], "r²SCAN+rVV10": [-1.03, -0.79, -0.55], "optB88-vdW": [-0.72, -0.48, -0.24], "RPBE": [-0.02, 0.22, 0.46]}, "log10_rate_constant_per_s": {"rev-vdW-DF2": [-4.4, -0.9, 1.6], "r²SCAN+rVV10": [-7.0, -3.0, -0.2], "optB88-vdW": [-3.7, -0.2, 2.1], "RPBE": [3.8, 5.9, 7.4], "range": [10.8, 8.9, 7.6], "range_without_RPBE": [3.3, 2.8, 2.3]}}, "in_rev-vdW-DF2": {"bonded": "Si to 3 Mo; H to 1 Mo (×2); Cl to 1 Mo", "bonds_to_the_slab_Å": {"Si1–Mo(s)": [2.5, 2.8, 2.84], "H3–Mo(s)": [1.85], "H4–Mo(s)": [1.86], "Cl5–Mo(s)": [2.58]}, "own_bonds_Å": {"Si1–H2": 1.5, "Si1–H3": 1.79, "Si1–H4": 1.78, "Si1–Cl5": 2.27}, "bader_charge_e": -0.8, "bader_charges_e": {"Si1": 1.52, "H2": -0.62, "H3": -0.5, "H4": -0.51, "Cl5": -0.69}, "work_function_eV": {"clean": 4.27, "with_it": 4.53}, "d_band_centre_of_the_bonded_atoms_when_clean_eV": -0.12, "largest_move_of_a_slab_atom_Å": 0.11, "wavenumbers_cm-1": "73 79 117 155 269 303 314 515 630 702 907 961 1420 1445 2112", "structure_Å": "Si1 0.00 0.00 1.65; H2 -0.29 0.77 2.89; H3 -1.68 -0.61 1.75; H4 1.66 0.63 1.77; Cl5 0.71 -1.99 2.47; Mo(s) 0.22 -0.55 -0.79; Mo(s) -2.33 -0.10 0.10; Mo(s) 1.93 1.38 0.09; Mo(s) 1.06 -2.95 0.10"}, "doubts": ["Some of these results are doubtful; see the notes after them."], "notes_on_the_results": {"doubts": ["In DFT 1 of its 2 starts didn't stay whole, and the lowest of those became SiH2Cl* + H*, so this minimum may be a high and short-lived one, whose energy is no guide to how strongly the face binds it."]}, "run_times": ["a search for a fragment's poses with the learned potential PET-MAD (89 atoms): 338 s on 16 vCPUs (Intel Xeon).", "relaxations with a learned potential, and not DFT (89 atoms): 21 s on one shared H100.", "rev-vdW-DF2 relaxation of a slab, 3 runs (84 to 89 atoms): 71 to 547 s each on 16 vCPUs (AMD EPYC, Intel Xeon).", "rev-vdW-DF2 single point on a slab, with a search for lower electronic states, 3 runs (84 to 89 atoms): 73 to 595 s each on 16 vCPUs (AMD EPYC, Intel Xeon).", "r²SCAN+rVV10 single point on a slab, with a search for lower electronic states, 2 runs (84 to 89 atoms): 220 to 244 s each on 16 vCPUs (AMD EPYC, Intel Xeon).", "optB88-vdW single point on a slab, with a search for lower electronic states, 2 runs (84 to 89 atoms): 70 to 113 s each on 16 vCPUs (AMD EPYC, Intel Xeon).", "RPBE single point on a slab, with a search for lower electronic states, 2 runs (84 to 89 atoms): 63 to 80 s each on 16 vCPUs (AMD EPYC).", "rev-vdW-DF2 force constants of an adsorbate by finite differences in the DFT code (89 atoms): 520 s on 16 vCPUs (AMD EPYC)."]}